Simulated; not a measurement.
{"formula": "Ti12GaAl3", "space_group": "Pmmm", "property": "orbital make-up of the electronic states", "method": {"name": "r²SCAN, with Löwdin's projections of the states", "program": "our DFT code", "known_error": "In our tests on 61 crystals, our DFT code and VASP agreed within 0.05 eV on a centre and 1 point on a share nine times in ten, but another choice of orbitals often changes a share by 10 to 60% of itself, and typically moves a centre by 0.1 eV, or by 0.3 for an early metal's d and 0.7 for a metal's p."}, "notes": ["Our DFT code projects the states on free atoms' orbitals, made orthogonal by Löwdin's method, and our own script averages over energy, so counts and shares are approximate.", "A shell's centre is the mean energy of the middle 80% of its filled states, over all its element's atoms, and its marks are the means around their 10% and 90% points. Its count includes its share of the bonds, so a formally empty shell has one too.", "Energies are from the Fermi level, and states are counted down to −17 eV. A shell may have gaps between its marks, so its centre is a mean and needn't be a level. Weight in a distant band can pull a mark far out, and the centre too.", "Densities of states are of both spins, and are converged to about 5%, except beside narrow peaks and in dips. Those at the Fermi level are averaged over about 0.1 eV, so beside a steep edge they take in its tail.", "The rest of the states lies in shells that aren't named, such as most elements' outer s, or in no orbital, as between the atoms. Most metals' empty p shells aren't projected on, so their neighbours' counts and shares take in part of that weight.", "The remaining notes are on the crystal's structure and ground state.", "r²SCAN can give a metal moments that are too large, or that the real one lacks, and can choose the wrong order."], "values": {"filled_shells": {"Ti 3d": {"electrons_per_atom": 2.9, "centre_eV": -1.25, "lower_mark_eV": -3.1, "upper_mark_eV": -0.3}, "Ga 4s": {"electrons_per_atom": 1.2, "centre_eV": -6.97, "lower_mark_eV": -7.8, "upper_mark_eV": -4.5}, "Ga 4p": {"electrons_per_atom": 2.9, "centre_eV": -2.44, "lower_mark_eV": -4.1, "upper_mark_eV": -0.9}, "Al 3p": {"electrons_per_atom": 2.7, "centre_eV": -2.32, "lower_mark_eV": -4.0, "upper_mark_eV": -0.9}}, "states_at_the_fermi_level_per_eV_per_atom": 0.99, "mean_states_per_eV_per_atom_in_ranges_from_the_fermi_level": {"−1.5 to 0 eV": 1.18, "−0.3 to 0 eV": 0.86, "0 to 0.3 eV": 1.23, "0 to 1.5 eV": 1.01}, "shares_at_the_fermi_level_percent": {"Ti 3d": 84, "Al 3p": 5, "Ga 4p": 2, "the rest": 9}, "states_at_the_fermi_level_per_eV_per_atom_of_its_element": {"Ti 3d": 1.1, "Ga 4s": 0.021, "Ga 4p": 0.28, "Al 3p": 0.29}}, "structure": {"cell": {"a": 5.124, "b": 5.109, "c": 10.186}, "sites": [["Ti", "2m", 0, 0.2515, 0], ["Ti", "2n", 0, 0.2498, 0.5], ["Ti", "2s", 0.5, 0, 0.1243], ["Ti", "2s", 0.5, 0, 0.3762], ["Ti", "4x", 0.2517, 0.5, 0.2476], ["Ga", "1f", 0.5, 0.5, 0], ["Al", "1h", 0.5, 0.5, 0.5], ["Al", "2q", 0, 0, 0.2493]], "relaxed_in": "r²SCAN", "starting_structure": "a calculated one from the Alexandria database"}, "ground_state": {"method": "r²SCAN", "program": "our DFT code", "energy_above_hull_meV_per_atom": 51, "magnetic_order": "antiferromagnetic"}, "notes_on_the_results": {"notes": ["Within 1.5 eV of the Fermi level the density of states, per eV and atom and averaged over about 0.1 eV, is highest (1.64) at −1.20 eV. It stays above half of that from −1.78 to −0.18 eV, which reaches beyond those 1.5 eV. Within 1.5 eV of the Fermi level it is lowest (0.39) at +1.05 eV."]}, "run_times": {"this_property": ["Our DFT code, r²SCAN single point with density of states (32 atoms, 112 k-points, 637-point k-mesh for the density of states, spin-polarised): 5.9 min on 16 vCPUs (AMD EPYC)."]}}